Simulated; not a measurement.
{"formula": "NiTe2", "space_group": "P-3m1", "property": "relaxed structure and ground state", "method": {"name": "r²SCAN+D4", "program": "dft", "in_general": "The crystal is relaxed with density functional theory in a plane-wave PAW code, using r²SCAN+D4, with spin. That is r²SCAN, a meta-GGA functional, with the D4 correction for dispersion forces. DFT starts from a learned potential's guess (PET-MAD or PET-OMat) where that lies near the starting structure, and from the starting structure too where the guess goes far. A few collinear magnetic orders are tried wherever a moment survives, and the relaxation keeps the starting symmetry unless such an order lowers it. All this is at 0 K, for perfectly ordered crystals, without zero-point energy, spin–orbit coupling or a Hubbard U. D4 adds an attraction between pairs of atoms, whose strength goes by their elements, their numbers of neighbours and their estimated charges, and a term for triples. For many elements the pairs' strength can change abruptly with the number of neighbours, which put steps of up to 40 meV per atom in the energies of their measured crystals as we scaled the cells. Such steps turned up with Be, Na, Mg, K, Ca, Cr, Mn, Fe, Co, Ni, Rb, Sr, Tc, Ru, Pd, In, Sn, Cs, Ba, Eu, Re, Os, Tl and Pb, though seldom with some of them. Smaller ones, of up to about 7 meV per atom, also turned up with some of the other elements, most often Mo and W."}, "notes": ["The dispersion term of r²SCAN+D4 can change abruptly with an atom's number of neighbours. As we scaled measured crystals' cells, this put steps of up to 12 meV per atom in the energies of some with Ni. We didn't check this crystal or its elements' references for such a step. One could make its cell and energy wrong."], "structure": {"cell": {"a": 3.851, "c": 5.305}, "sites": [["Ni", "1a", 0, 0, 0], ["Te", "2d", "1/3", "2/3", 0.2449]], "relaxed_in": "r²SCAN+D4", "starting_structure": "a measured one from the Crystallography Open Database", "before_relaxation": {"space_group": "P-3m1", "cell": {"a": 3.869, "c": 5.308}, "sites": [["Ni", "1a", 0, 0, 0], ["Te", "2d", "1/3", "2/3", 0.25]]}}, "values": {"volume_Å3_per_atom": 22.72, "density_g_per_cm3": 7.65, "formation_energy_eV_per_atom": -0.243, "band_gap_eV": 0.0, "magnetic_order": "none"}, "measured": ["Measured at an unlisted temperature: a = 3.869 Å and c = 5.308 Å (Tengner, Zeitschrift für anorganische und allgemeine Chemie 239, 126, 1938; COD 1539163). Cells that old were often given in kX units, and so may be 0.2% too short. The relaxed volume is 1.0% smaller. In the measured cell, the relaxed fractional coordinates put every atom within 0.03 Å of its measured place."], "notes_on_the_results": {"notes": ["Relaxed NiTe₂: space group P-3m1, 3 atoms in the primitive cell, 22.72 Å³ per atom, 7.65 g/cm³", "Neighbours: Ni has 6 Te at 2.58 Å [NiTe₆ octahedron, angles 83 to 97°]. Te has 3 Ni at 2.58 Å. The shortest Ni–Ni distance is 3.85 Å.", "The strongest bonds, judged by their lengths, form layers, and the shortest contact between those is Te–Te at 3.50 Å.", "Formation energy: −0.243 eV per atom, from ferromagnetic fcc Ni (space group Fm-3m) and trigonal Te (space group P3_121).", "Magnetism: no moments.", "This is the lowest state found from six collinear starts. On the structure relaxed from parallel spins, rougher runs with fewer k-points give the states these energies in meV per Ni: parallel, −1.4; no moments, 0. With each relaxed and with the full k-points, the lowest of them loses its moments.", "Band gap (r²SCAN+D4): none, so it is a metal. The density of states at the Fermi level, averaged over about 0.1 eV, is 0.51 per eV per atom."]}, "run_times": {"this_calculation": ["r²SCAN+D4 single point, 9 runs: from 5 s (3 atoms, 486 k-points, light settings) to 13 s (6 atoms, 288 k-points, spin-polarised, light settings) on 4 vCPUs, summing to 65 s.", "r²SCAN+D4 relaxation (3 atoms, 700 k-points, 6 steps): 9 s on 4 vCPUs (AMD EPYC).", "r²SCAN+D4 relaxation, 3 runs (3 atoms, 3,757 k-points, 6 steps): from 10 s to 17 s (spin-polarised) on 16 vCPUs (AMD EPYC), summing to 43 s.", "r²SCAN+D4 single point with band energies (3 atoms, 800 k-points, bands at 406 k-points): 8 s on 4 vCPUs (AMD EPYC).", "Together these used 17 vCPU-minutes."]}}